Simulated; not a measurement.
{"formula": "Cs7Fe2O8", "space_group": "P2_1/c", "property": "band gap", "method": {"name": "HSE06, without phonons or spin–orbit coupling", "program": "dft", "known_error": "In our tests on 44 magnetic insulators of 3d metals, HSE06 missed the measured gap, mostly an edge of absorption, by 0.7 eV on average, and was usually too wide."}, "notes": ["HSE06 can hold up moments and open a false gap in a compound that is really a metal, as many with one d electron or a mixed valence are.", "Coordinates of k are in the reciprocal axes of the conventional cell.", "The remaining notes are on the crystal's structure and ground state.", "r²SCAN+U can choose the wrong magnetic order, or give one to a crystal that really has none."], "caution": "The crystal's structure or ground state is in some doubt; see the notes after the results.", "values": {"band_gap_eV": 1.56, "gap_type": "direct", "valence_top_at": "zone-boundary point k = (0.5, 0, 0)", "conduction_bottom_at": "zone-boundary point k = (0.5, 0, 0)", "least_direct_gap_eV": 1.56, "sizes_of_the_largest_moments_within_atomic_spheres_μB": {"Fe": 3.04, "O": 0.13}}, "structure": {"cell": {"a": 6.632, "b": 11.084, "c": 21.747, "beta": 92.32}, "sites": [["Cs", "4e", 0.1024, 0.0561, 0.1251], ["Cs", "4e", 0.114, 0.6675, 0.8039], ["Cs", "4e", 0.1992, 0.0594, 0.451], ["Cs", "4e", 0.2798, 0.7167, 0.1334], ["Cs", "4e", 0.307, 0.1074, 0.9665], ["Cs", "4e", 0.3735, 0.5039, 0.2872], ["Cs", "4e", 0.394, 0.1459, 0.61], ["Fe", "4e", 0.2236, 0.1662, 0.2914], ["Fe", "4e", 0.2194, 0.726, 0.4722], ["O", "4e", 0.0044, 0.696, 0.9365], ["O", "4e", -0.0078, 0.5885, 0.2314], ["O", "4e", 0.1789, 0.2158, 0.8403], ["O", "4e", 0.2111, 0.6153, 0.5323], ["O", "4e", 0.3124, 0.641, 0.4076], ["O", "4e", 0.3355, 0.2414, 0.2324], ["O", "4e", 0.3675, 0.049, 0.3216], ["O", "4e", 0.3658, 0.6547, 0.0093]], "relaxed_in": "r²SCAN+U (U = 2.5 eV on Fe)", "starting_structure": "a calculated one from the Materials Cloud three-dimensional crystals database, as copied in the data set Massive Atomic Diversity"}, "ground_state": {"method": "r²SCAN+U", "program": "dft", "energy_above_hull_meV_per_atom": 0, "band_gap_eV": 0.42, "magnetic_order": "ferromagnetic", "kind_of_order_is_decided_in_this_method": false}, "notes_on_the_results": {"notes": ["Both edges belong to the majority spin.", "The remaining notes are on the crystal's structure and ground state.", "The magnetic order is undecided, since the lowest states are too close to rank with confidence."]}, "run_times": {"this_property": ["HSE06 single point (68 atoms, 4 k-points, spin-polarised): 3.0 min on 32 vCPUs (Intel Xeon)."]}}